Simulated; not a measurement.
{"formula": "AgBiMgCl6", "space_group": "P-31c", "property": "orbital make-up of the electronic states", "method": {"name": "r²SCAN+rVV10, with Löwdin's projections of the states", "program": "our DFT code", "known_error": "In our tests on 61 crystals, our DFT code and VASP agreed within 0.05 eV on a centre and 1 point on a share nine times in ten, but another choice of orbitals often changes a share by 10 to 60% of itself, and typically moves a centre by 0.1 eV, or by 0.3 for an early metal's d and 0.7 for a metal's p."}, "notes": ["Our DFT code projects the states on free atoms' orbitals, made orthogonal by Löwdin's method, and our own script averages over energy, so counts and shares are approximate.", "A shell's centre is the mean energy of the middle 80% of its filled states, over all its element's atoms, and its marks are the means around their 10% and 90% points. Its count includes its share of the bonds, so a formally empty shell has one too.", "Energies are from the valence-band top, and states are counted down to −12 eV, or −17 for Bi 6s, Bi 6p and Cl 3p. A shell may have gaps between its marks, so its centre is a mean and needn't be a level. Weight in a distant band can pull a mark far out, and the centre too.", "The shares of the highest filled and the lowest empty state are means over any states that are degenerate with them. Those within 0.3 eV can differ, since a flatter band nearby can outweigh that state.", "The rest of the states lies in shells that aren't named, such as most elements' outer s, or in no orbital, as between the atoms. Most metals' empty p shells aren't projected on, so their neighbours' counts and shares take in part of that weight.", "These states are calculated without spin–orbit coupling, which would split Bi 6p.", "The remaining notes are on the crystal's structure and ground state.", "r²SCAN+rVV10 puts Cu's and Ag's filled d levels too high, so such a compound's gap is typically 1 to 2 eV too narrow, and can close.", "With spin–orbit coupling a gap in r²SCAN+rVV10 is usually too narrow, so it needn't be nearer the real one than the gap without."], "structure": {"cell": {"a": 6.635, "c": 11.79}, "sites": [["Ag", "2b", 0, 0, 0], ["Bi", "2c", "1/3", "2/3", 0.25], ["Mg", "2d", "2/3", "1/3", 0.25], ["Cl", "12i", 0.0248, 0.3596, 0.6265]], "relaxed_in": "r²SCAN+rVV10", "starting_structure": "a calculated one from the Alexandria database"}, "values": {"filled_shells": {"Ag 4d": {"electrons_per_atom": 9.9, "centre_eV": -1.4, "lower_mark_eV": -3.0, "upper_mark_eV": -0.2}, "Bi 6s": {"electrons_per_atom": 2.0, "centre_eV": -9.32, "lower_mark_eV": -13.3, "upper_mark_eV": -1.8}, "Bi 6p": {"electrons_per_atom": 1.8, "centre_eV": null, "lower_mark_eV": null, "upper_mark_eV": -2.5}, "Cl 3p": {"electrons_per_atom": 5.6, "centre_eV": -2.45, "lower_mark_eV": -4.2, "upper_mark_eV": -0.9}}, "shares_within_0.3_eV_of_the_valence_band_top_percent": {"Ag 4d": 51, "Cl 3p": 44, "Bi 6s": 2, "Bi 6p": 1, "the rest": 2}, "shares_within_0.3_eV_of_the_conduction_band_bottom_percent": {"Bi 6p": 60, "Cl 3p": 20, "the rest": 21}, "shares_of_the_highest_filled_state_percent": {"Cl 3p": 50, "Ag 4d": 45, "Bi 6s": 4, "the rest": 1}, "shares_of_the_lowest_empty_state_percent": {"Bi 6p": 58, "Cl 3p": 17, "the rest": 25}}, "ground_state": {"method": "r²SCAN+rVV10", "program": "our DFT code", "energy_above_hull_meV_per_atom": 15, "magnetic_order": "none"}, "notes_on_the_results": {"notes": ["Part of Bi 6p lies far down, among the s bands, which pull its lower mark down to −14.7 eV, and can pull its centre too, which comes out at −5.25 eV, so neither is given as a value."]}, "run_times": {"this_property": ["Our DFT code, r²SCAN+rVV10 single point with density of states (18 atoms, 75 k-points, 500-point k-mesh for the density of states): 35 s on 16 vCPUs (Intel Xeon)."]}}